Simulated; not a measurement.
{"formula": "TaWPd6", "space_group": "Pmm2", "property": "optical response and colour of a metal", "method": {"name": "r²SCAN", "program": "dft", "known_error": "In our tests on 21 metals, its reflectance near 633 nm missed the measured one by 4 percentage points in the median, but by 19 to 28 in copper, TiN and AuAl₂, and in an earlier test by 38 in VN."}, "notes": ["The spectrum is that of independent particles, without local fields or spin–orbit coupling. The free electrons' damping isn't calculated, but taken as 0.1 eV. The transitions between bands are smeared by 0.1 eV, and their lifetimes, which would smooth peaks and dips, are left out.", "A reflectance is a flat surface's at normal incidence, and the colour is that of its mirror reflection in daylight. They and ε are means over polarisations. The film is free-standing and has that mean ε, and the sunlight is AM1.5G. The sphere is far smaller than the wavelength, and a value for a range is a mean over photon energy.", "The lowest plasmon is taken as the first energy at which ε₁ rises through zero with an ε₂ under 2, or under 5 if that zero is sharp. The strongest peak of energy loss can lie far higher. Over 8 eV ε₁ often grazes zero, so the plasmon can be many eV wide, and another zero could have counted. Its energy hasn't been tested against measurement."], "values": {"unscreened_plasma_energy_of_free_electrons_eV": 3.66, "least_unscreened_plasma_energy_over_polarisations_eV": 2.67, "polarisation_of_plasmon_and_onset": "along b", "lowest_plasmon_eV": 9.54, "interband_onset_eV": null, "reflectance_percent": {"450 nm": 58, "550 nm": 58, "633 nm": 57, "650 nm": 58}, "permittivity_at_633_nm": {"ε1": 7.3, "ε2": 30}, "interband_ε2": {"0.5 eV": 43, "0.75 eV": 30, "1 eV": 26, "1.25 eV": 28, "1.5 eV": 33, "2 eV": 29, "3 eV": 26, "5 eV": 8.8}, "colour_CIELAB": {"L*": 80, "a*": -1, "b*": 0, "C*": 1}, "sunlight_absorbed_by_an_opaque_piece_percent": 42, "daylight_through_a_10_nm_film_percent": 14, "width_of_hyperbolic_range_eV": 0.0, "absorption_of_a_small_sphere_in_water_um2_per_um3": {"400 to 700 nm": 8.5, "700 to 1350 nm": 3.2}, "mean_interband_ε2_from_800_to_2500_nm": 30}, "structure": {"cell": {"a": 4.56, "b": 5.446, "c": 4.833}, "sites": [["Ta", "1a", 0, 0, 0], ["W", "1d", 0.5, 0.5, 0.3148], ["Pd", "1b", 0, 0.5, 0.0087], ["Pd", "1c", 0.5, 0, 0.3145], ["Pd", "2g", 0, 0.2524, 0.495], ["Pd", "2h", 0.5, 0.2525, 0.8203]], "relaxed_in": "r²SCAN", "starting_structure": "a calculated one from the Open Quantum Materials Database"}, "ground_state": {"method": "r²SCAN", "program": "dft", "energy_above_hull_meV_per_atom": 75, "magnetic_order": "none"}, "notes_on_the_results": {"notes": ["The free electrons' plasma energy is 3.66 eV (3.1 along a, 4.9 along b and 2.7 along c). The plasmon is given for light polarised along b, where the crystal conducts best. That polarisation's ε₁ first rises through zero at 1.04 eV, but with an ε₂ of 39 that is too damped to count as a plasmon. The lowest zero that is sharp, or has little loss, is the plasmon at 9.54 eV.", "Up to 8 eV, the mean ε₂ of the transitions between bands has a local peak of 35 at 1.7 eV. For light polarised along b, the ε₂ of the transitions between bands is already over 1 at 0.3 eV, the lowest energy that is looked at, so no onset is given. A clear window, in which it stays under 1 just above the plasmon, is looked for only where the plasmon lies under 5 eV.", "At 633 nm, depending on the polarisation, it reflects 59% along a, 55% along b and 58% along c, a contrast of 4 points.", "The absorption of a small sphere of it in water has no strong, clear peak between 0.5 and 5 eV, but rises to 53 μm² per μm³ by 5 eV. The sphere's plasmon needs ε₁ near −3.5 and a small ε₂.", "From 0.63 eV to 1.03 eV, ε₁ is negative for one polarisation and positive for another, and that is the widest of several such stretches. But to count as hyperbolic it has to be larger in size than ε₂ in both, and no such range is 0.05 eV wide. Within that stretch it comes nearest at 0.70 eV, where ε is −2.4 + 31i along a, −15 + 51i along b and 7.4 + 24i along c."]}, "run_times": {"this_property": ["r²SCAN single point with independent-particle optics (8 atoms, 504 k-points, 252-point k-mesh for the optics, 146 bands, k·p interpolation between the k-points): 2.4 min on 4 vCPUs (AMD EPYC)."]}}